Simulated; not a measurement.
{"formula": "La3AsTe2", "space_group": "C2/m", "property": "orbital make-up of the electronic states", "method": {"name": "r²SCAN+rVV10, with Löwdin's projections of the states", "program": "our DFT code", "known_error": "In our tests on 61 crystals, our DFT code and VASP agreed within 0.05 eV on a centre and 1 point on a share nine times in ten, but another choice of orbitals often changes a share by 10 to 60% of itself, and typically moves a centre by 0.1 eV, or by 0.3 for an early metal's d and 0.7 for a metal's p."}, "notes": ["Our DFT code projects the states on free atoms' orbitals, made orthogonal by Löwdin's method, and our own script averages over energy, so counts and shares are approximate.", "A shell's centre is the mean energy of the middle 80% of its filled states, over all its element's atoms, and its marks are the means around their 10% and 90% points. Its count includes its share of the bonds, so a formally empty shell has one too.", "Energies are from the Fermi level, and states are counted down to −12 eV, or −17 for La 5d, As 4s, As 4p, Te 5s and Te 5p. A shell may have gaps between its marks, so its centre is a mean and needn't be a level. Weight in a distant band can pull a mark far out, and the centre too.", "Densities of states are of both spins, and are converged to about 5%, except beside narrow peaks and in dips. Those at the Fermi level are averaged over about 0.1 eV, so beside a steep edge they take in its tail.", "The rest of the states lies in shells that aren't named, such as most elements' outer s, or in no orbital, as between the atoms. Most metals' empty p shells aren't projected on, so their neighbours' counts and shares take in part of that weight.", "The d shell of La is wide enough to take in part of the neighbours' states, so its weight in the filled states and at the Fermi level can be too high.", "The f shell of La is empty in the free atom, so its count is mixed in from other states, and its weight in the filled states and at the Fermi level depends much on the projection.", "These states are calculated without spin–orbit coupling, which would split Te 5p."], "structure": {"cell": {"a": 7.765, "b": 13.416, "c": 7.871, "beta": 109.08}, "sites": [["La", "4i", 0.2741, 0, 0.774], ["La", "8j", 0.2488, 0.3255, 0.7701], ["As", "4g", 0, 0.3325, 0], ["Te", "2a", 0, 0, 0], ["Te", "2d", 0, 0.5, 0.5], ["Te", "4h", 0, 0.1611, 0.5]], "relaxed_in": "r²SCAN+rVV10", "starting_structure": "a calculated one from the Alexandria database"}, "values": {"filled_shells": {"La 5d": {"electrons_per_atom": 2.1, "centre_eV": null, "lower_mark_eV": null, "upper_mark_eV": -0.3}, "La 4f": {"electrons_per_atom": 0.2, "centre_eV": -2.21, "lower_mark_eV": -4.5, "upper_mark_eV": -0.2}, "As 4s": {"electrons_per_atom": 1.5, "centre_eV": -10.69, "lower_mark_eV": -10.8, "upper_mark_eV": -10.6}, "As 4p": {"electrons_per_atom": 3.7, "centre_eV": -2.73, "lower_mark_eV": -3.6, "upper_mark_eV": -2.4}, "Te 5s": {"electrons_per_atom": 1.6, "centre_eV": -12.06, "lower_mark_eV": -12.3, "upper_mark_eV": -11.8}, "Te 5p": {"electrons_per_atom": 4.4, "centre_eV": -3.81, "lower_mark_eV": -4.7, "upper_mark_eV": -2.8}}, "states_at_the_fermi_level_per_eV_per_atom": 0.48, "mean_states_per_eV_per_atom_in_ranges_from_the_fermi_level": {"−1.5 to 0 eV": 0.22, "−0.3 to 0 eV": 0.46, "0 to 0.3 eV": 0.52, "0 to 1.5 eV": 1.42}, "shares_at_the_fermi_level_percent": {"La 5d": 76, "La 4f": 13, "Te 5p": 5, "As 4p": 2, "the rest": 5}, "states_at_the_fermi_level_per_eV_per_atom_of_its_element": {"La 5d": 0.73, "La 4f": 0.12, "As 4s": 0.003, "As 4p": 0.054, "Te 5s": 0.003, "Te 5p": 0.065}}, "ground_state": {"method": "r²SCAN+rVV10", "program": "our DFT code", "energy_above_hull_meV_per_atom": 0, "magnetic_order": "none"}, "notes_on_the_results": {"notes": ["Part of La 5d lies far down, among the s bands, which pull its lower mark down to −8.4 eV, and can pull its centre too, which comes out at −2.98 eV, so neither is given as a value.", "Within 1.5 eV of the Fermi level the density of states, per eV and atom and averaged over about 0.1 eV, is highest (7.14) at the upper end of that range. Unaveraged, it is under 0.002, as in a gap or a very light band, from about −2.02 to −1.32 eV."]}, "run_times": {"this_property": ["Our DFT code, r²SCAN+rVV10 single point with density of states (12 atoms, 180 k-points, 900-point k-mesh for the density of states): 49 s on 16 vCPUs (AMD EPYC)."]}}